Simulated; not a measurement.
{"formula": "Sr2AgBi", "space_group": "Fm-3m", "property": "Seebeck coefficient against doping and temperature", "of": {"carriers": "holes"}, "method": {"name": "Boltzmann equation at a constant relaxation time, on HSE06's bands with spin–orbit coupling, as our own script fitted them to its levels and r²SCAN's", "program": "The DFT code and BoltzTraP2 26.3.1", "known_error": "In our tests on five undoped semimetals at 300 K, it had the wrong sign in two, and missed the measured coefficients by 8 to 79 μV/K, while it gave another, Fe₂VAl, a false gap of about 1 eV. In later tests with the DFT code on ScAs and WSi₂, whose bands overlap by over 1 eV, it had the right signs, and missed their small coefficients by up to 7 μV/K. In our tests on 16 doped crystals with gaps under 1 eV in r²SCAN, it missed 66 measured coefficients by 20 μV/K in the median, and nine in ten by under 70."}, "notes": ["BoltzTraP2 interpolated the bands from 411 k-points that symmetry leaves distinct, and misses further points near the edges by about 2 meV.", "Each mass is that of one parabolic band with as many holes and the same conductivity or Seebeck coefficient. Those are of the holes alone, and count the undoped crystal's own among them.", "While one sign of carrier conducts, the coefficient depends on how the relaxation time changes with energy, and not on its length. The second set of values has scattering in proportion to the density of states, which in doped crystals missed measurements by more, nearly always falling short, and sometimes had the wrong sign.", "Doping only moves the Fermi level in the static crystal's bands, which is crude at 10²¹ per cm³. Phonon drag and polarons are left out, and whether the crystal can be so doped or so heated isn't calculated."], "caution": "Some of these results are doubtful; see the notes after them.", "structure": {"cell": {"a": 7.978}, "sites": [["Sr", "8c", 0.25, 0.25, 0.25], ["Ag", "4a", 0, 0, 0], ["Bi", "4b", 0.5, 0.5, 0.5]], "relaxed_in": "r²SCAN+rVV10", "starting_structure": "a calculated one from the Alexandria database"}, "values": {"net_doping_per_cm3": [1e+18, 1e+19, 1e+20, 1e+21], "seebeck_coefficient_microvolt_per_K": {"300 K": [-8, 105, 74, 35], "600 K": [-40, -6, 123, 64], "900 K": [-37, -24, 81, 86]}, "seebeck_coefficient_with_scattering_by_density_of_states_microvolt_per_K": {"300 K": [108, 83, 15, 21], "600 K": [65, 66, 42, 29], "900 K": [47, 49, 52, 38]}, "conductivity_over_relaxation_time_1e18_per_ohm_m_s": {"300 K": [2.3, 3.2, 18, 120], "600 K": [9.4, 9.5, 18, 120], "900 K": [21, 21, 24, 120]}, "undoped_seebeck_coefficient_microvolt_per_K": {"300 K": -30, "600 K": -44, "900 K": -39}, "undoped_seebeck_coefficient_with_scattering_by_density_of_states_microvolt_per_K": {"300 K": 109, "600 K": 65, "900 K": 47}, "undoped_conductivity_over_relaxation_time_1e18_per_ohm_m_s": {"300 K": 2.2, "600 K": 9.4, "900 K": 21}, "undoped_carriers_of_each_sign_per_cm3": {"300 K": 5e+18, "600 K": 2.6e+19, "900 K": 6.9e+19}, "fermi_level_below_the_valence_band_top_eV": {"300 K": [0.02, 0.05, 0.17, 0.44], "600 K": [0.04, 0.05, 0.15, 0.43], "900 K": [0.06, 0.07, 0.13, 0.42]}, "conductivity_mass_in_electron_masses": {"300 K": [0.11, 0.11, 0.16, 0.23], "600 K": [0.14, 0.15, 0.17, 0.23], "900 K": [0.18, 0.18, 0.19, 0.24]}, "seebeck_mass_in_electron_masses": {"300 K": [0.34, 0.35, 0.55, 1.2], "600 K": [0.5, 0.51, 0.64, 1.1], "900 K": [0.7, 0.71, 0.77, 1.0]}, "highest_power_factor_over_relaxation_time_1e10_W_per_m_K2_s": {"300 K": 19, "600 K": 56, "900 K": 93}, "doping_at_that_power_factor_per_cm3": {"300 K": 7e+20, "600 K": 6e+20, "900 K": 7e+20}, "seebeck_coefficient_at_that_power_factor_microvolt_per_K": {"300 K": 46, "600 K": 83, "900 K": 105}, "with_a_coefficient_of_at_least_100_microvolt_per_K": {"highest_power_factor_over_relaxation_time_1e10_W_per_m_K2_s": {"300 K": 8.2, "600 K": 50}, "doping_at_that_power_factor_per_cm3": {"300 K": 4e+19, "600 K": 4e+20}, "seebeck_coefficient_at_that_power_factor_microvolt_per_K": {"300 K": 100, "600 K": 100}}, "gap_of_these_bands_eV": 0.04}, "ground_state": {"method": "r²SCAN+rVV10", "program": "dft", "energy_above_hull_meV_per_atom": 78, "magnetic_order": "none"}, "notes_on_the_results": {"notes": ["The bands are r²SCAN's, corrected by a fit to HSE06's own levels at 70 k-points. Near the edges the fit misses a point that is left out of it by about 10 meV, on average.", "The bands have a gap of 0.04 eV, against a gap of 0.05 eV in r²SCAN with spin–orbit coupling. A narrow gap or an overlap can change much with the method, and these results with it.", "Within 0.3 eV of their top, the valence bands have maxima at L (4 valleys). Near the conduction band's bottom the fit misses one of HSE06's own levels by 60 meV. Valleys with a barrier of under 15 meV between them count as one.", "The undoped crystal's own electrons and holes change the coefficient by 10 μV/K or more up to 10¹⁹ per cm³ at 300 K, up to 10²⁰ at 600 K and up to 10²⁰ at 900 K, and the second set's often at heavier doping and lower temperature too. Those values, of which some even have their sign reversed, hang on the gap, and on giving electrons and holes the same relaxation time.", "The undoped values hang on the gap, and the coefficient above all on the assumption that electrons and holes have the same relaxation time. At 300, 600 and 900 K the two sets disagree even in its sign, so the bands alone don't settle it.", "The highest power factor is sought among the dopings of 10¹⁷ to 10²¹ per cm³ that give the coefficient the carriers' own sign, and leave the Fermi level within 0.5 eV of the gap. At 300 and 600 K its coefficient is under 100 μV/K in size, so the carriers' own conduction of heat would leave a poor thermoelectric.", "The remaining notes are on the crystal's structure and ground state.", "In r²SCAN+rVV10, a gap as narrow as this crystal's is often half the real one, or less."]}, "run_times": {"this_property": ["r²SCAN single point, 2 runs (4 atoms): 5 s (4×4×4 k-mesh) and 6 s (7×7×7 k-mesh) on 4 vCPUs (AMD EPYC).", "r²SCAN single point with band energies, 4 runs (4 atoms, 6×6×6 k-mesh): from 6 s (bands at 26 k-points) to 8 s (bands at 47 k-points) on 4 vCPUs (AMD EPYC), summing to 28 s.", "r²SCAN+SOC single point with band energies, 6 runs (4 atoms, 5×5×5 k-mesh): from 17 s (bands at 5 k-points) to 48 s (bands at 68 k-points) on 4 vCPUs (Intel Xeon), summing to 3.1 min.", "r²SCAN+SOC single point with band energies, 2 runs (4 atoms, 5×5×5 k-mesh): 7 s (bands at 199 k-points) and 39 s (bands at 122 k-points) on 16 vCPUs.", "Gaussian-process model of a hybrid's correction to the bands, 4 runs: 2 to 4 s each on 4 vCPUs (Intel Xeon), summing to 12 s.", "HSE06+SOC single point with band energies, 3 runs (4 atoms, 4×4×4 k-mesh, light settings): from 47 s to 84 s (both of those: bands at 19 k-points) on 16 vCPUs (Intel Xeon), summing to 3.1 min.", "BoltzTraP2, band interpolation and Boltzmann transport (4 atoms, 4 bands, 411 irreducible k-points): 13 s on 4 vCPUs (Intel Xeon).", "BoltzTraP2, band interpolation and search for valleys (4 atoms, 4 bands, 411 irreducible k-points): 21 s on 4 vCPUs (Intel Xeon).", "Together these used 80 vCPU-minutes."]}}